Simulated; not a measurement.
{"title": "Dissociative adsorption, on bare Cu(111): MoCl₅ dissociates at its bond to Cl", "sort": "dissociative adsorption", "process": "Steps of this sort occur in chemical vapour and atomic layer deposition. These molecules and this surface are one of many combinations that were calculated for comparison, and need not be a working process.", "equation": "MoCl₅ → MoCl₄* + Cl*", "notation": "A star marks what is bound to the surface.", "surface": "bare Cu(111)", "molecules": ["MoCl₅, molybdenum pentachloride"], "series": [{"series": "on several surfaces: MoCl₅ dissociates at its bond to Cl", "what_changes": "the surface", "here": "bare Cu(111)"}, {"series": "on bare Cu(111): MCl₅ dissociates at its bond to Cl", "what_changes": "the central atom M", "here": "Mo"}, {"series": "on bare Cu(111): a precursor of Mo dissociates at its bond to Cl", "what_changes": "the rest of the precursor", "here": "MoCl₅"}, {"series": "on bare Cu(111): MoCl₅ loses one Cl after another, the first as it arrives from the gas", "what_changes": "the number of ligands already lost", "here": 0}], "method": {"slab": "The slab was cut from the bulk crystal, with 4 atomic layers. The lowest 2 are held at the bulk's places. The cell has r²SCAN+rVV10's own lattice constants. For this record DFT relaxed all but the 32 held atoms of the slab's 64 (Cu₆₄), in a periodic cell of 10.07 by 10.07 Å at 120° (0.88 nm²) that is 27.5 Å high.", "dft": "Plane-wave PAW DFT in our DFT code, with a cutoff of 510 eV (around which the plane waves fade out), a 4×4 mesh of k-points shifted from Γ by 0.5 and 0.5 of a step, Gaussian smearing of 0.2 eV and a dipole correction. Each gas is one molecule in a box, at the same cutoff. Structures were converged on r²SCAN+rVV10's own forces, to 0.03 eV/Å unless a doubt says otherwise, by our optimiser, in which a learned potential only chooses the next point. Each energy is then a single point with a search for lower electronic states, magnetic ones included. The values in rev-vdW-DF2 and RPBE are such single points on r²SCAN+rVV10's structures, and not those methods' own minima or saddles. RPBE has no dispersion term, so can put a state that dispersion binds, as it does a large adsorbed molecule, far too high.", "search": "Paths were searched with the potential PET-MAD (PET-MAD-S 1.6, learned from r²SCAN without spin), with D3(BJ) added. From 6 choices of reacting atoms it relaxed 213 poses with the bonds half made, tried to climb from 32 of them to saddles, and drove the bonds from 20 other starts, and found 42 paths, repeats included. The choices were of these sorts: over one Cu atom; with the molecule's Mo brought to a Cu atom bonded to nine Cu, and its Cl to a Cu atom bonded to nine Cu; with only the ligand brought to a Cu atom bonded to nine Cu. A second learned potential made 187 further searches for saddles and relaxed 200 poses of the adsorbed gas. The path that is given began as the second potential's proposal. 3 of the lowest paths were then tried in DFT. The record gives one that runs downhill from the gas if there is one, and otherwise the lowest, preferring those without side reactions. Each saddle has a negative curvature in DFT, and was followed down on both sides. A lower path, or another reaction altogether, may exist. Any barrier between the gas and the path's start wasn't searched for in DFT.", "zero_point_terms": "They are harmonic, from the vibrations of 8 atoms at and around the reacting bonds, with all the others held. Each is for r²SCAN+rVV10's own states, and needn't suit a method whose value is between others.", "warnings": "The optimiser's points go through the program's interface for dynamics, which can warn of a trajectory's energy whenever the search jumps to an unrelated structure. A real change of electronic state at a given structure shows against its single point, and is then listed as a doubt."}, "known_errors": ["This sort of step missed our check against measurements. Against 10 barriers from the gas to the dissociation of H₂, CH₄ and NH₃ on elemental metals, derived from experiments, r²SCAN+rVV10 was off by 0.34 eV on average (55% of their mean size), and too low in 9. Of 24 differences over 0.3 eV between those cases, r²SCAN+rVV10 had the right sign in 24, and was off by 0.26 eV (35%) on average. Most of the references are for a rigid face, where ours relaxes. That of H₂ on Ru is on the way in from the gas, where ours is a later saddle. No precursor was checked.", "In 97 random steps of this kind, searched with one potential, a second search with twice the tries found a path more than 0.1 eV lower, or one with no barrier, in 16, where barriers averaged 0.9 eV. Three slower ones hadn't ended, and neither search can find a mechanism that wasn't among its routes.", "On our structures, mostly of non-metals, VASP's single points repeated 133 of r²SCAN+rVV10's barriers to 0.008 eV on average (1% of their mean size), and 159 reaction energies to 0.012 eV (1%). A finer k-mesh moved such values by under 0.01 eV on average (under 1%), and by 0.17 eV at most.", "Energies are electronic ones, extrapolated to no smearing, with no zero-point, thermal or entropy terms and no spin–orbit coupling. They hold for this slab and coverage, and the slab's size wasn't varied for this case."], "reacting_bonds": {"site_and_mechanism": "with the molecule's Mo brought to a Cu atom bonded to nine Cu, and its Cl to a Cu atom bonded to nine Cu", "bonds_to_break": ["Mo65–Cl66"], "pairs_that_the_search_drew_together": ["Mo65–Cu60", "Cl66–Cu59"]}, "outcome": "One saddle was found on the path.", "values": [{"quantity": "barrier", "definition": "The energy of the saddle less that of the path's start.", "eV": {"r²SCAN+rVV10": 0.26, "rev-vdW-DF2": 0.23, "RPBE": 0.2}, "agreement": "The slab's 2 methods with dispersion span 0.03 eV, or 12% of r²SCAN+rVV10's value.", "zero_point_term_to_add_eV": {"r²SCAN+rVV10": -0.01}}, {"quantity": "saddle's energy from the gas", "definition": "The energy of the saddle less that of the reactants apart. It's negative where the saddle lies below the gas's level.", "eV": {"r²SCAN+rVV10": -3.57, "rev-vdW-DF2": -2.39, "RPBE": -0.62}, "agreement": "The slab's 2 methods with dispersion agree on the sign, and span 1.18 eV, or 33% of r²SCAN+rVV10's value. RPBE, without dispersion, has the same sign as r²SCAN+rVV10.", "zero_point_term_to_add_eV": {"r²SCAN+rVV10": -0.01}}, {"quantity": "reverse barrier", "definition": "The energy of the saddle less that of the path's end.", "eV": {"r²SCAN+rVV10": 0.57, "rev-vdW-DF2": 0.42, "RPBE": 0.14}, "agreement": "The slab's 2 methods with dispersion span 0.15 eV, or 26% of r²SCAN+rVV10's value.", "zero_point_term_to_add_eV": {"r²SCAN+rVV10": -0.01}}, {"quantity": "adsorption energy", "definition": "The energy of the path's start less that of the reactants apart. It's negative where the gas binds, before it reacts. Only places near the reacting sites were searched.", "eV": {"r²SCAN+rVV10": -3.83, "rev-vdW-DF2": -2.62, "RPBE": -0.82}, "agreement": "The slab's 2 methods with dispersion agree on the sign, and span 1.21 eV, or 32% of r²SCAN+rVV10's value. RPBE, without dispersion, has the same sign as r²SCAN+rVV10.", "zero_point_term_to_add_eV": {"r²SCAN+rVV10": 0.0}}, {"quantity": "reaction energy", "definition": "The energy of the path's end less that of the reactants apart. It's negative where the step releases energy. The product is the minimum in which this path ends, and may not be the lowest.", "eV": {"r²SCAN+rVV10": -4.15, "rev-vdW-DF2": -2.8, "RPBE": -0.76}, "agreement": "The slab's 2 methods with dispersion agree on the sign, and span 1.35 eV, or 33% of r²SCAN+rVV10's value. RPBE, without dispersion, has the same sign as r²SCAN+rVV10.", "zero_point_term_to_add_eV": {"r²SCAN+rVV10": 0.0}}, {"quantity": "reaction energy to the lowest product found", "definition": "The same equation's energy, to the lowest product of a separate search over sites and conformers, which a learned potential proposed and DFT relaxed. No path to that product was calculated. This case's series take this value. Its route or site, before it relaxed: with the molecule's Mo brought to a Cu atom bonded to nine Cu, and its Cl to a Cu atom bonded to nine Cu. In it Mo65 is bonded to Cl69, Cl67, Cu56, Cl70, Cl68, Cu60 and Cu55; Cl66 is bonded to Cu59, Cu63 and Cu58.", "eV": {"r²SCAN+rVV10": -4.22, "rev-vdW-DF2": -2.87, "RPBE": -0.84}, "agreement": "The slab's 2 methods with dispersion agree on the sign, and span 1.35 eV, or 32% of r²SCAN+rVV10's value. RPBE, without dispersion, has the same sign as r²SCAN+rVV10."}], "rate_constants": {"about": "log₁₀ of rates in s⁻¹ over one saddle at one site, by harmonic transition-state theory. Each takes its method's energies, and r²SCAN+rVV10's quantum vibrations of the atoms that the zero-point terms cover, with those under 50 cm⁻¹ raised to that. The spread is that of the methods with dispersion. It isn't the whole error, since tunnelling, other paths, anharmonic motion and the other atoms' entropy are left out. None is given where a barrier is too low for the theory, or from a molecule that the method binds by under 3kT. They haven't been checked against measurements, and aren't rates of growth or etching.", "tables": [{"of": "From the path's start over the saddle. The molecule can desorb instead, so this doesn't rank gases by how readily they react.", "rates": [{"celsius": 100, "log10_per_second": {"r²SCAN+rVV10": 9.2, "rev-vdW-DF2": 9.6, "RPBE": 10.0}, "spread_in_decades": 0.4}, {"celsius": 200, "log10_per_second": {"r²SCAN+rVV10": 9.9, "rev-vdW-DF2": 10.2, "RPBE": 10.6}, "spread_in_decades": 0.3}, {"celsius": 300, "log10_per_second": {"r²SCAN+rVV10": 10.4, "rev-vdW-DF2": 10.7, "RPBE": 11.0}, "spread_in_decades": 0.3}, {"celsius": 400, "log10_per_second": {"r²SCAN+rVV10": 10.7, "rev-vdW-DF2": 11.0, "RPBE": 11.2}, "spread_in_decades": 0.3}]}, {"of": "Backwards from the path's end over the saddle.", "rates": [{"celsius": 100, "log10_per_second": {"r²SCAN+rVV10": 5.1, "rev-vdW-DF2": 7.2, "RPBE": 10.9}, "spread_in_decades": 2.1}, {"celsius": 200, "log10_per_second": {"r²SCAN+rVV10": 6.7, "rev-vdW-DF2": 8.4, "RPBE": 11.3}, "spread_in_decades": 1.7}, {"celsius": 300, "log10_per_second": {"r²SCAN+rVV10": 7.8, "rev-vdW-DF2": 9.2, "RPBE": 11.6}, "spread_in_decades": 1.4}, {"celsius": 400, "log10_per_second": {"r²SCAN+rVV10": 8.6, "rev-vdW-DF2": 9.7, "RPBE": 11.8}, "spread_in_decades": 1.1}]}]}, "states": {"about": "All of these are r²SCAN+rVV10's, unless a key names another method. An atom's number is its place in the cell, and a bonded neighbour is any atom within about 1.3 times the sum of the covalent radii, which at a saddle can be a mere contact. Energies count from the surface before the step, with any arriving gas far away. An imaginary wavenumber is from DFT's curvature along a direction that the optimiser's model gave, so its size is a lower limit. Atoms' moments are Hirshfeld's. Where a molecule has no bound empty level, its LUMO is a state of its box. A d band's centre is taken from 10 eV below the Fermi level to 5 eV above. The dipole is the whole cell's, and is positive where its positive end is on top.", "in_order": [{"state": "the surface before the step", "is": "a minimum", "bonded_neighbours_Å": {"Cu59": "9 Cu at 2.50 to 2.52", "Cu60": "9 Cu at 2.50 to 2.52"}, "bader_charges_e": {"Cu59": -0.03, "Cu60": -0.03}, "work_function_eV": 4.93, "d_band_centres_from_the_fermi_level_eV": {"Cu59": -2.64, "Cu60": -2.64}, "dipole_e_Å": 0.0}, {"state": "the arriving gas", "is": "a molecule of MoCl₅", "lengths_Å": {"Mo65–Cl66": 2.24}, "bonded_neighbours_Å": {"Mo65": "Cl70 2.22, Cl69 2.23, Cl66 2.24, Cl68 2.31, Cl67 2.31", "Cl66": "Mo65 2.24"}, "bader_charges_e": {"Mo65": 2.08, "Cl66": -0.39}, "moments_muB": {"molecule": 1.0, "Mo65": 0.79}, "homo_lumo_gap_eV": {"r²SCAN+rVV10": 0.49}}, {"state": "the path's start", "is": "a minimum", "energy_eV": -3.83, "lengths_Å": {"Mo65–Cl66": 2.53, "Mo65–Cu60": 2.9, "Cl66–Cu59": 2.4}, "bonded_neighbours_Å": {"Cu59": "Cl66 2.40, 9 Cu at 2.50 to 2.56", "Cu60": "Cl68 2.34, 9 Cu at 2.51 to 2.55, Mo65 2.90", "Mo65": "Cl69 2.31, Cl70 2.43, Cl68 2.45, Cl67 2.53, Cl66 2.53, Cu64 2.62, Cu60 2.90, Cu61 2.97", "Cl66": "Cu59 2.40, Cu63 2.45, Mo65 2.53"}, "bader_charges_e": {"Cu59": 0.14, "Cu60": 0.09, "Mo65": 1.52, "Cl66": -0.55, "sum over the atoms from the gas": -1.18}, "moments_muB": {"cell": 2.85, "Cu59": 0.01, "Cu60": 0.02, "Mo65": 2.25, "Cl66": 0.06}, "work_function_eV": 5.96, "dipole_e_Å": -0.48, "other_bonds_since_the_reactants": "Cu49–Cl67, Cu52–Cl67, Cu60–Cl68, Cu61–Mo65, Cu61–Cl70, Cu63–Cl66 and Cu64–Mo65 formed"}, {"state": "the saddle", "is": "a saddle", "energy_eV": -3.57, "lengths_Å": {"Mo65–Cl66": 3.43, "Mo65–Cu60": 2.99, "Cl66–Cu59": 2.4}, "imaginary_wavenumber_per_cm": 36, "bonded_neighbours_Å": {"Cu59": "Cl66 2.40, 9 Cu at 2.49 to 2.57", "Cu60": "Cl68 2.34, 9 Cu at 2.52 to 2.56, Mo65 2.99", "Mo65": "Cl69 2.29, Cl70 2.34, Cl68 2.43, Cl67 2.51, Cu64 2.55, Cu61 2.97, Cu60 2.99", "Cl66": "Cu58 2.36, Cu63 2.38, Cu59 2.40"}, "bader_charges_e": {"Cu59": 0.16, "Cu60": 0.12, "Mo65": 1.49, "Cl66": -0.55, "sum over the atoms from the gas": -1.2}, "moments_muB": {"cell": 2.67, "Cu59": 0.01, "Cu60": 0.02, "Mo65": 2.14, "Cl66": 0.01}, "work_function_eV": 5.64, "dipole_e_Å": -0.33, "other_bonds_since_the_reactants": "Cu49–Cl67, Cu52–Cl67, Cu58–Cl66, Cu60–Cl68, Cu61–Mo65, Cu61–Cl70, Cu63–Cl66 and Cu64–Mo65 formed"}, {"state": "the path's end", "is": "a minimum", "energy_eV": -4.15, "lengths_Å": {"Mo65–Cl66": 4.91, "Mo65–Cu60": 4.66, "Cl66–Cu59": 2.36}, "bonded_neighbours_Å": {"Cu59": "Cl66 2.36, 9 Cu at 2.48 to 2.63", "Cu60": "9 Cu at 2.47 to 2.54", "Mo65": "Cu49 2.42, Cu64 3.10, Cl69 2.43, Cl70 2.44, Cl67 2.44, Cl68 2.46", "Cl66": "Cu63 2.30, Cu59 2.36, Cu58 2.39"}, "bader_charges_e": {"Cu59": 0.14, "Cu60": 0.07, "Mo65": 1.31, "Cl66": -0.53, "sum over the atoms from the gas": -1.53}, "moments_muB": {"cell": 2.97, "Cu59": 0.0, "Cu60": 0.0, "Mo65": 2.49, "Cl66": 0.0}, "work_function_eV": 5.13, "dipole_e_Å": -0.08, "other_bonds_since_the_reactants": "Cu49–Mo65, Cu50–Cl70, Cu52–Cl69, Cu53–Cl67, Cu54–Cl67, Cu58–Cl66, Cu61–Cl68, Cu63–Cl66 and 2 more formed"}]}, "structures": {"about": "Positions in Å of the reacting groups and the atoms that hold them, with the vacuum along +z. The slab is periodic in its plane, so two bonded atoms may be printed a cell apart. The minima and saddles are r²SCAN+rVV10's.", "the path's start": "Cu49 10.09 5.83 12.19; Cu50 8.82 8.02 12.13; Cu52 11.34 3.64 12.20; Cu53 12.61 5.83 12.10; Cu54 6.28 -0.72 12.11; Cu58 8.81 -0.75 12.10; Cu59 7.56 1.43 12.18; Cu60 6.27 3.63 12.18; Cu61 7.53 5.83 12.21; Cu63 10.08 1.44 12.20; Cu64 8.79 3.65 11.98; Mo65 8.03 3.96 14.47; Cl66 8.76 1.55 14.26; Cl67 10.45 4.66 14.26; Cl68 5.69 3.24 14.42; Cl69 8.30 3.79 16.75; Cl70 7.35 6.30 14.48", "the saddle": "Cu49 10.08 5.82 12.19; Cu50 8.81 8.03 12.12; Cu52 11.34 3.64 12.20; Cu53 12.60 5.82 12.10; Cu54 6.26 -0.73 12.09; Cu58 8.81 -0.77 12.17; Cu59 7.53 1.45 12.17; Cu60 6.28 3.63 12.22; Cu61 7.54 5.84 12.21; Cu63 10.10 1.47 12.17; Cu64 8.79 3.63 12.01; Mo65 8.21 4.03 14.47; Cl66 8.84 0.68 14.03; Cl67 10.60 4.78 14.30; Cl68 5.93 3.20 14.49; Cl69 8.70 3.15 16.52; Cl70 7.49 6.25 14.55", "the path's end": "Cu49 10.06 5.81 11.90; Cu50 8.80 7.99 12.28; Cu52 11.34 3.66 12.27; Cu53 12.60 5.83 12.20; Cu54 6.28 -0.74 12.18; Cu58 8.86 -0.74 12.16; Cu59 7.51 1.47 12.17; Cu60 6.26 3.64 12.14; Cu61 7.53 5.82 12.15; Cu63 10.13 1.47 12.15; Cu64 8.80 3.66 12.15; Mo65 9.87 5.62 14.30; Cl66 8.89 0.82 13.97; Cl67 11.95 6.89 14.36; Cl68 7.76 4.35 14.32; Cl69 11.17 3.60 14.61; Cl70 8.62 7.69 14.60"}, "run_times": ["search for the step's paths with the learned potential PET-MAD and D3(BJ) (70 atoms): 1,534 s on 16 vCPUs (Intel Xeon).", "first guesses at the step's saddles with the learned potential PET-MAD and D3(BJ) (70 atoms): 264 s on 16 vCPUs (AMD EPYC).", "searches for saddles and their ends with a learned potential, and not DFT, 3 runs (70 atoms): 36 to 216 s each on one shared H100.", "turning groups about their bonds, with no energies: 1 s on 4 vCPUs (AMD EPYC).", "relaxations with a learned potential, and not DFT, 2 runs (70 atoms): 28 to 55 s each on one shared H100.", "checks of the proposed structures with the learned potential PET-MAD and D3(BJ), 2 runs (70 atoms): 18 to 89 s each on 8 vCPUs (AMD EPYC).", "r²SCAN+rVV10 relaxation in our DFT code, with the learned potential PET-MAD choosing the steps (64 atoms): 131 s on 16 vCPUs (AMD EPYC).", "r²SCAN+rVV10 single point in our DFT code, with a search for lower electronic states (64 atoms): 813 s on 16 vCPUs (AMD EPYC).", "r²SCAN+rVV10 relaxation of a molecule in our DFT code, with the learned potential PET-MAD choosing the steps (6 atoms): 71 s on 8 vCPUs (AMD EPYC).", "r²SCAN+rVV10 single point of a molecule in our DFT code, with a search for lower electronic states (6 atoms): 48 s on 8 vCPUs (AMD EPYC).", "r²SCAN+rVV10 search for saddles and their ends in our DFT code, with the learned potential PET-MAD choosing the steps (70 atoms): 37,432 s on 32 vCPUs (AMD EPYC).", "r²SCAN+rVV10 single point in our DFT code, with a search for lower electronic states, 11 runs (70 atoms): 234 to 698 s each on 32 vCPUs (AMD EPYC, Intel Xeon).", "r²SCAN+rVV10 relaxation in our DFT code, with the learned potential PET-MAD choosing the steps, 9 runs (70 atoms): 366 to 2,739 s each on 32 vCPUs (AMD EPYC).", "search for the lowest product with the learned potential PET-MAD and D3(BJ) (70 atoms): 343 s on 16 vCPUs (AMD EPYC).", "rev-vdW-DF2 single point in our DFT code, with a search for lower electronic states (70 atoms): 194 s on 32 vCPUs (AMD EPYC).", "RPBE single point in our DFT code, with a search for lower electronic states (70 atoms): 166 s on 32 vCPUs (AMD EPYC).", "rev-vdW-DF2 single point of a molecule in our DFT code, with a search for lower electronic states (6 atoms): 30 s on 8 vCPUs (AMD EPYC).", "RPBE single point of a molecule in our DFT code, with a search for lower electronic states (6 atoms): 20 s on 8 vCPUs (AMD EPYC).", "rev-vdW-DF2 single point in our DFT code, with a search for lower electronic states (64 atoms): 413 s on 16 vCPUs (AMD EPYC).", "RPBE single point in our DFT code, with a search for lower electronic states (64 atoms): 331 s on 16 vCPUs (AMD EPYC).", "rev-vdW-DF2 single points on 3 structures in our DFT code, with a search for lower electronic states (70 atoms): 730 s on 32 vCPUs (AMD EPYC).", "RPBE single points on 3 structures in our DFT code, with a search for lower electronic states (70 atoms): 1,010 s on 32 vCPUs (AMD EPYC).", "r²SCAN+rVV10 force constants by finite differences in our DFT code, 3 runs (70 atoms): 1,524 to 3,125 s each on 32 vCPUs (AMD EPYC, Intel Xeon).", "r²SCAN+rVV10 force constants by finite differences in our DFT code (6 atoms): 450 s on 8 vCPUs (Intel Xeon).", "r²SCAN+rVV10 force constants by finite differences in our DFT code (64 atoms): 307 s on 16 vCPUs (AMD EPYC)."]}